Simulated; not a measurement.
{"property": "adsorption energy", "adsorbate": "B(OMe)3", "adsorbate_name": "trimethoxyborane", "adsorbate_formula": "C3H9BO3", "surface": "bare Cu(111)", "series": ["Adsorption of compounds of B on bare Cu(111), changing the ligands", "Adsorption of the compounds M(OMe)3 on bare Cu(111), changing the central atom M"], "definition": "The energy of the slab with one adsorbate, less those of the relaxed clean slab and the free adsorbate, so that a negative one means binding. It has no zero-point, thermal or spin–orbit term.", "method": "Plane-wave PAW DFT, with a dipole correction and Gaussian smearing of 0.2 eV, extrapolated to none. r²SCAN+rVV10 relaxed the slabs at a cutoff of 570 eV with a shifted 2×2 mesh, and their energies are single points with a shifted 4×4 mesh. rev-vdW-DF2 and vdW-DF2 each relaxed the lowest structure and its references again, with no search of its own (so a looser form may be lower in it) and with the slab scaled to its own lattice, at 510 eV (570 for vdW-DF2). The free adsorbate is in a box, at Γ with 0.01 eV of smearing, relaxed from a conformer that the learned potential OrbMol chose. The DFT code's cutoffs are the middle of a smooth edge, and its single points have its search for lower electronic states. The slab's runs have no spin.", "slab": "The slab was cut from the bulk crystal, with 4 atomic layers. The lowest 2 are held at the bulk's places. Its cell has 64 Cu, and one adsorbate on one side, which is 1.14 per nm².", "search": "The learned potential PET-MAD with D3 and another learned potential proposed poses from 240 starts and 48 further moves. DFT took a few steps in 10 trials, and went on to relax 4. The search was for the whole molecule, and didn't look for its reactions, whose products may lie much lower. Starts were put in contact, so a barrier may lie between the gas and a structure here.", "known_errors": "Against 16 measured energies of NH₃ and small organic molecules on Cu, Ag, Au and Pt, r²SCAN+rVV10 failed our check. It missed them by 0.22 eV on average (31% of their mean), always binding too strongly, and changes between like cases by 0.22 eV (42%). The other methods' errors in the energies were 11% in rev-vdW-DF2, 34% in vdW-DF2 and 55% in RPBE (4 cases). None of those adsorbates had B. Against the RPA on its own structures, on Cu, Ru, Mo and TiN, r²SCAN+rVV10 bound molecules more strongly by 0.42 eV on average (44%, in 38 cases), and atoms and radicals by 0.45 eV (12%, in 17). rev-vdW-DF2 did so by 21% and 13%. In 70 random cases, two searches that were at least as thorough as this one differed by over 0.05 eV in five (by up to 1.2 eV, or about 50%), and in a sixth only one of them found a minimum with the molecule whole. So a lower structure is missed in a few per cent or more. In 25 cases, 1.3 to 2 times the area moved the energy by 0.02 eV on average (1%), and 0.19 at most. On ten metallic faces two more held layers moved CO's and O's energies by 0.06 eV on average (2%), and by 0.13 at most.", "adsorption_energy_eV": {"r²SCAN+rVV10": -0.77, "rev-vdW-DF2": -0.56, "vdW-DF2": -0.5}, "agreement": "The 3 functionals agree on the sign. They span 0.27 eV, or 35% of r²SCAN+rVV10's value.", "log10_of_the_desorption_rate_per_s": {"about": "Only an estimate, which takes the binding energy for the barrier. Its prefactor of 1e16 per second is assumed, and could be off by two or three powers of ten. Each 0.1 eV of error in the energy is about another, and r²SCAN+rVV10 mostly binds too strongly, so the true rate is probably higher, and may lie outside the range. A reaction may come first.", "150 °C": {"r²SCAN+rVV10": 7, "range_over_the_functionals": [7, 10]}, "300 °C": {"r²SCAN+rVV10": 9, "range_over_the_functionals": [9, 12]}}, "in_r²SCAN+rVV10": {"geometry": {"about": "A bond here is a distance within 0.4 Å of the sum of two covalent radii, or 0.3 Å with H.", "binding": "No atom of it is within bonding distance of the surface, and it has no ordinary hydrogen bond.", "pair_that_comes_nearest_to_a_bond_ang": {"adsorbate H to surface Cu": 2.49}, "height_of_its_lowest_B_over_the_outermost_Cu_ang": 2.93, "largest_move_in_the_slab_but_for_H_ang": {"Cu": 0.02}, "shortest_distance_to_its_periodic_images_ang": 4.71}, "parts_of_the_energy_eV": {"straining_the_slab": 0.01, "straining_the_adsorbate": 0.04, "between_its_periodic_images_without_the_slab": -0.01, "joining_the_two_in_those_shapes": -0.81}, "rVV10's_term_within_the_whole_eV": -0.51, "bader_charges_e": {"net_on_the_adsorbate's_atoms": -0.07}, "dipole_of_the_free_adsorbate_debye": 0.0, "work_function_clean_and_covered_eV": [4.93, 4.05], "d_band_centre_of_the_clean_site_from_the_fermi_level_eV": {"Cu": -2.61}, "other_relaxed_structures": [{"binding": "No atom of it is within bonding distance of the surface, and it has no ordinary hydrogen bond.", "energy_from_the_same_zero_eV": -0.71}, {"binding": "1 of its O is bonded to 1 Cu of the surface.", "closest_bonds": ["adsorbate O (which had bonds to 1 C and 1 B) to surface Cu, 2.22 Å"], "energy_from_the_same_zero_eV": -0.65}], "structure": {"about": "In Å, from the slab's nearest atom, with z along the outward normal.", "cell_ang": [[10.07, 0.0, 0.0], [-5.035, 8.721, 0.0], [0.0, 0.0, 27.0]], "adsorbate": ["B 0.01 -2.90 2.94", "C 1.60 -4.70 3.16", "O 0.26 -4.24 2.95", "H 1.61 -5.77 2.97", "H 1.91 -4.50 4.19", "H 2.30 -4.21 2.48", "C -2.35 -3.37 3.15", "O -1.28 -2.45 2.94", "H -3.28 -2.84 2.94", "H -2.35 -3.73 4.18", "H -2.27 -4.23 2.48", "C 0.78 -0.62 3.15", "O 1.04 -2.00 2.95", "H 1.70 -0.08 2.95", "H -0.01 -0.26 2.48", "H 0.46 -0.44 4.19"], "nearest_atoms_of_the_slab": ["Cu 0.00 0.00 0.00", "Cu 2.53 -4.37 0.00", "Cu -2.52 -4.38 0.00", "Cu -1.26 -2.18 0.03", "Cu 0.00 -4.38 0.03", "Cu 1.27 -2.19 0.03", "Cu -3.78 -2.19 0.00", "Cu 2.53 0.00 0.00", "Cu 1.26 -6.56 0.00", "Cu 3.78 -2.19 0.01", "Cu -2.52 -0.01 0.01", "Cu -1.26 -6.55 0.01", "Cu -1.26 2.17 0.01", "Cu 5.04 -4.37 0.01", "Cu 1.26 2.17 0.01"]}}, "as_the_other_functionals_relaxed_it": {"rev-vdW-DF2": {"lattice_longer_by_percent": 1.3, "distance_from_its_H_to_Cu_ang": 2.56}, "vdW-DF2": {"lattice_longer_by_percent": 5.4, "distance_from_its_H_to_Cu_ang": 2.83}}, "orbital_levels_from_the_vacuum_eV": {"about": "An empty level within 1.2 eV of the vacuum is left out.", "r²SCAN+rVV10": {"free_adsorbate": {"highest_filled": -6.9}}}, "runs_below": "They are those on the slab with its adsorbate, and any that ran out of memory. The references' had like inputs, and are left out with their warnings. The first steps were stopped after six on purpose, which the DFT code can call a failure.", "run_times": ["relaxations with a learned potential, and not DFT (80 atoms): 36 s on one shared H100.", "search for poses with the learned potential PET-MAD-S 1.6.0 and D3 (80 atoms): 952 s on 16 vCPUs (Intel Xeon).", "r²SCAN+rVV10 first steps from several poses in the DFT code, 3 runs (80 atoms): 422 to 1,032 s each on 8 vCPUs (AMD EPYC, Intel Xeon).", "r²SCAN+rVV10 relaxation, 4 runs (80 atoms): 98 to 844 s each on 8 vCPUs (AMD EPYC).", "r²SCAN+rVV10 single point, 3 runs (80 atoms): 322 to 451 s each on 16 vCPUs (AMD EPYC).", "rev-vdW-DF2 relaxation (80 atoms): 603 s on 8 vCPUs (AMD EPYC).", "rev-vdW-DF2 single point (80 atoms): 123 s on 16 vCPUs (AMD EPYC).", "vdW-DF2 relaxation (80 atoms): 777 s on 8 vCPUs (AMD EPYC).", "vdW-DF2 single point (80 atoms): 185 s on 16 vCPUs (AMD EPYC)."]}